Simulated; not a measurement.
{"formula": "Ba3(BO3)P", "space_group": "P6_3/mmc", "property": "Seebeck coefficient against doping and temperature", "of": {"carriers": "holes"}, "method": {"name": "Boltzmann equation at a constant relaxation time, on HSE06's bands with spin–orbit coupling, as our own script fitted them to its levels and r²SCAN's", "program": "The DFT code and BoltzTraP2 26.3.1", "known_error": "In our only tests with gaps over 1 eV in r²SCAN, on three oxides and TiCoSb, whose gaps reach 2.2 eV, it fell short of all 14 measured coefficients, typically by a third. Our checks add no k-points between the lines that a note describes, so a value can occasionally be off by several times what they show, above all where many bands cross near an edge, as in a supercell."}, "notes": ["Each mass is that of one parabolic band with as many holes and the same conductivity or Seebeck coefficient.", "The values without an axis are for grains of all orientations side by side.", "While one sign of carrier conducts, the coefficient depends on how the relaxation time changes with energy, and not on its length. The second set of values has scattering in proportion to the density of states, which in doped crystals missed measurements by more, nearly always falling short, and sometimes had the wrong sign.", "The highest power factor is sought among the dopings of 10¹⁷ to 10²¹ per cm³ that give the coefficient the carriers' own sign, and leave the Fermi level within 0.5 eV of the gap.", "Doping only moves the Fermi level in the static crystal's bands, which is crude at 10²¹ per cm³. Phonon drag and polarons are left out, and whether the crystal can be so doped or so heated isn't calculated.", "The remaining notes are on the crystal's structure and ground state.", "The gap in r²SCAN is typically 20 to 30% too narrow, by our tests."], "structure": {"cell": {"a": 5.515, "c": 13.615}, "sites": [["Ba", "2b", 0, 0, 0.25], ["Ba", "4f", "1/3", "2/3", 0.5989], ["B", "2c", "1/3", "2/3", 0.25], ["P", "2a", 0, 0, 0], ["O", "6h", 0.4785, 0.957, 0.25]], "relaxed_in": "r²SCAN", "starting_structure": "a measured one from the Crystallography Open Database"}, "values": {"net_doping_per_cm3": [1e+18, 1e+19, 1e+20, 1e+21], "seebeck_coefficient_microvolt_per_K": {"300 K": [640, 441, 243, 57], "600 K": [692, 493, 294, 95], "900 K": [719, 521, 322, 121]}, "seebeck_coefficient_with_scattering_by_density_of_states_microvolt_per_K": {"300 K": [642, 443, 245, 60], "600 K": [694, 495, 296, 93], "900 K": [716, 517, 318, 111]}, "seebeck_coefficient_by_axis_microvolt_per_K": {"a": {"300 K": [642, 444, 244, 53], "600 K": [690, 492, 293, 93], "900 K": [723, 525, 326, 132]}, "c": {"300 K": [640, 441, 242, 58], "600 K": [692, 493, 295, 95], "900 K": [719, 520, 321, 119]}}, "conductivity_over_relaxation_time_1e18_per_ohm_m_s": {"300 K": [0.037, 0.37, 3.7, 34], "600 K": [0.035, 0.35, 3.5, 33], "900 K": [0.033, 0.33, 3.2, 29]}, "conductivity_over_relaxation_time_by_axis_1e18_per_ohm_m_s": {"a": {"300 K": [0.0061, 0.061, 0.61, 5.6], "600 K": [0.0058, 0.057, 0.57, 5.2], "900 K": [0.0053, 0.053, 0.53, 4.8]}, "c": {"300 K": [0.1, 1.0, 10, 92], "600 K": [0.095, 0.94, 9.4, 87], "900 K": [0.087, 0.87, 8.7, 79]}}, "fermi_level_below_the_valence_band_top_eV": {"300 K": [-0.14, -0.08, -0.01, 0.11], "600 K": [-0.32, -0.2, -0.07, 0.11], "900 K": [-0.51, -0.33, -0.14, 0.09]}, "conductivity_mass_in_electron_masses": {"300 K": [0.75, 0.75, 0.76, 0.82], "600 K": [0.8, 0.8, 0.8, 0.87], "900 K": [0.86, 0.86, 0.87, 0.96]}, "seebeck_mass_in_electron_masses": {"300 K": [3.1, 3.1, 3.0, 1.9], "600 K": [2.3, 2.3, 2.3, 1.7], "900 K": [1.9, 1.9, 1.9, 1.5]}, "highest_power_factor_over_relaxation_time_1e10_W_per_m_K2_s": {"300 K": 25, "600 K": 42, "900 K": 51}, "doping_at_that_power_factor_per_cm3": {"300 K": 2e+20, "600 K": 4e+20, "900 K": 5e+20}, "seebeck_coefficient_at_that_power_factor_microvolt_per_K": {"300 K": 173, "600 K": 178, "900 K": 185}, "gap_of_these_bands_eV": 2.27}, "ground_state": {"method": "r²SCAN", "program": "dft", "energy_above_hull_meV_per_atom": 0, "magnetic_order": "none"}, "notes_on_the_results": {"notes": ["The bands are r²SCAN's, corrected by a fit to HSE06's own levels at 36 k-points. Near the edges the fit misses a point that is left out of it by about 3 meV, on average.", "The bands have a gap of 2.27 eV, against a gap of 1.76 eV in r²SCAN with spin–orbit coupling.", "The sums count the calculated bands' states within 1.2 eV of the band edges, with BoltzTraP2's limit on the Fermi function's argument (fd._FD_XMAX) set to 60. For the second set, our script finds the mean squared velocity at each energy in bins of 0.005 meV, on up to eight randomly shifted k-meshes.", "BoltzTraP2 interpolated the bands from 434 k-points that symmetry leaves distinct, and misses further points near the edges by about 1 meV. The crystal's lattice planes lie up to 13.6 Å apart, so each k-point near a band edge was put on a line of 12 across the zone, at right angles to those planes. As a check, the sums were repeated with lines of half as many, and with a Fourier series that is smoother from one line to the next, each time with other random shifts. That changes the given tables of Seebeck coefficients and conductivities by 4% or less, with a coefficient's size taken as at least 86 μV/K and at most 500."]}, "run_times": {"this_property": ["r²SCAN+SOC single point with band energies, 7 runs (16 atoms, 32 k-points): from 12 s (bands at 6 k-points) to 1.8 min (bands at 97 k-points) on 16 vCPUs, summing to 6.1 min.", "Gaussian-process model of a hybrid's correction to the bands, 3 runs: 1 s each on 4 vCPUs (Intel Xeon), summing to 3 s.", "HSE06+SOC single point with band energies, 2 runs (16 atoms, 18 k-points, light settings): 3.4 min (bands at 12 k-points) and 3.8 min (bands at 18 k-points) on 16 vCPUs (AMD EPYC).", "BoltzTraP2, band interpolation and Boltzmann transport, 3 runs (16 atoms, 12 bands): from 10 s (434 irreducible k-points) to 14 s (407 irreducible k-points) on 4 vCPUs (AMD EPYC), summing to 38 s.", "Together these used 3.6 vCPU-hours."]}}